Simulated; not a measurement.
{"formula": "TiAu", "space_group": "P4/nmm", "property": "relaxed structure and ground state", "method": {"name": "RPBE", "program": "dft", "in_general": "The crystal is relaxed with density functional theory in a plane-wave PAW code, using RPBE, a GGA functional, with spin. DFT starts from a learned potential's guess (PET-MAD or PET-OMat) where that lies near the starting structure, and from the starting structure too where the guess goes far. A few collinear magnetic orders are tried wherever a moment survives, and the relaxation keeps the starting symmetry unless such an order lowers it. All this is at 0 K, for perfectly ordered crystals, without zero-point energy, spin–orbit coupling, a Hubbard U or long-range dispersion forces."}, "values": {"volume_Å3_per_atom": 17.6, "density_g_per_cm3": 11.55, "formation_energy_eV_per_atom": -0.428, "band_gap_eV": 0.0, "magnetic_order": "none"}, "structure": {"origin_choice": 2, "cell": {"a": 3.376, "c": 6.175}, "sites": [["Ti", "2c", 0.25, 0.25, 0.1346], ["Au", "2c", 0.25, 0.25, 0.6409]], "relaxed_in": "RPBE", "starting_structure": "a calculated one from the Materials Project", "before_relaxation": {"space_group": "P4/nmm", "origin_choice": 2, "cell": {"a": 3.322, "c": 6.103}, "sites": [["Ti", "2c", 0.25, 0.25, 0.1355], ["Au", "2c", 0.25, 0.25, 0.6397]]}}, "notes_on_the_results": {"notes": ["Relaxed TiAu: space group P4/nmm, 4 atoms in the primitive cell, 17.60 Å³ per atom, 11.55 g/cm³", "Neighbours: Ti has 6 Au (4 at 2.76, 1 at 3.05 and 1 at 3.13 Å) and 8 Ti (4 at 2.91 and 4 at 3.38 Å). Au has 6 Ti (4 at 2.76, 1 at 3.05 and 1 at 3.13 Å) and 4 Au at 2.95 Å.", "Formation energy: −0.428 eV per atom, from hcp Ti (space group P6_3/mmc) and fcc Au (space group Fm-3m).", "Magnetism: no moments. No lower state came from starting with parallel spins.", "Band gap (RPBE): none, so it is a metal. The density of states at the Fermi level, averaged over about 0.1 eV, is 0.55 per eV per atom."]}, "run_times": {"this_calculation": ["RPBE single point, 4 runs (4 atoms): from 5 s to 12 s (both of those: 432 k-points, spin-polarised, light settings) on 4 vCPUs, summing to 30 s.", "RPBE relaxation, 2 runs (4 atoms, 6 steps): 19 s (512 k-points) and 65 s (3,072 k-points) on 4 vCPUs (Intel Xeon).", "RPBE single point with band energies (4 atoms, 640 k-points, bands at 269 k-points): 14 s on 4 vCPUs (Intel Xeon).", "Together these used 8.5 vCPU-minutes."]}}